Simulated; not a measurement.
{"property": "capture of carriers at a defect's level", "host": "Hf₀.₅Zr₀.₅O₂ in hafnia's polar orthorhombic form, with Hf and Zr in alternate (001) planes", "formula": "HfZrO4", "space_group": "Pc", "defect": "Fe on a site of Hf", "symbol": "Fe_Hf", "level": "(+1/0)", "series": ["Capture at the levels of Fe_Hf in Hf₀.₅Zr₀.₅O₂ in hafnia's polar orthorhombic form, with Hf and Zr in alternate (001) planes", "Capture at the (+1/0) level of Fe_Hf in Hf₀.₅Zr₀.₅O₂ in hafnia's polar orthorhombic form, with Hf and Zr in alternate (001) planes, alone and with a neighbouring defect", "Capture at the (+1/0) level of defects on a site of Hf in Hf₀.₅Zr₀.₅O₂ in hafnia's polar orthorhombic form, with Hf and Zr in alternate (001) planes", "Capture at the (+1/0) level of Fe on a cation's site, in several hosts"], "method": "Every value is calculated by DFT, and not measured, in our plane-wave PAW DFT code. Each is under its method's name: the screened hybrid HSE06; DD-r²SCAN, which is r²SCAN with a share of 1/ε∞ = 0.205 of unscreened exact exchange; the middle-range hybrid HISS; or plain r²SCAN, whose gap is too narrow. The cell has 144 sites, on r²SCAN's lattice, with one mean-value k-point and smooth cutoffs centred on 510 eV (HSE06 and HISS) and 540 eV (DD-r²SCAN and r²SCAN). Each charge's start came from a search of many sites, shapes and spins in r²SCAN and HSE06. HSE06 relaxed those starts. To find two states that a downhill path joins, one charge's structure is then given the other charge and relaxed. Each method relaxed both states at those spins, and followed each along the line through the minima, with closed shells kept unpolarised. Lower electronic states were searched for at both minima's structures, and not at the other points. The points take a looser SCF tolerance than the default, which moved a test's energy by under 0.2 meV. Where the carrier leaves its orbital on the defect, the difference of the two curves is extended as a straight line. Levels have Kumagai and Oba's correction (Phys. Rev. B 89, 195205), and count from that method's own band edges. The ions beyond the cell are added, as a second vibration that a point charge displaces, to the relaxation energies, Huang–Rhys factors, light, barriers and cross-sections. Cross-sections follow Alkauskas, Yan and Van de Walle (Phys. Rev. B 90, 075202), on each method's anharmonic curves. All take HSE06's electron–phonon coupling with the bands within 26 meV of the edge, uncorrected for the cell's charge, and a point charge's Sommerfeld factor at HSE06's harmonic mean mass. That analysis is by our own code. There is no spin–orbit coupling, dispersion term, vibrational entropy or narrowing of the gap by vibrations.", "lab_check": {"result": "This kind missed most of the marks that were set before it was compared with measurements. Only its levels passed. The figures are HSE06's, mostly for Si, Ge and GaN, and no gate oxide or silicon nitride was checked.", "levels": "Passed in HSE06 and DD-r²SCAN, and missed in the other two. 55 of 57 were found, and missed by 0.13 eV on average (10% of the gap), and by up to 0.67. DD-r²SCAN's missed by 0.13, HISS's by 0.18 and r²SCAN's by 0.28. Differences within a host missed by 0.14 eV, which is 90% of their mean size, though those over 0.2 eV had the right sign in 93% of pairs. The only three in oxides (Ga₂O₃ and ZnO) were all about 0.4 eV too shallow (34 to 71% of their depth). HSE06's gaps of GaN and AlN are 8% too narrow, and the other hybrids' 5 to 16% too wide. Oxides' gaps may be further off.", "relaxation_energies": "Missed. 20 were too large by 0.17 eV on average (53% of the measured mean), as an offset and not a factor, and the other hybrids' were larger still. In GaN about 0.07 eV of that comes from how the measured ones are defined. Changes within a host were good to 28%, and those over 0.1 eV had the right sign in 96% of pairs. Ten phonon energies were 37% too low, largely as they leave out the ions beyond the cell.", "light": "Missed. All 16 energies were too low, by 0.45 eV on average (17%; DD-r²SCAN's missed by 12% and HISS's by 11%) and by up to 1.3 in ZnO, though changes over 0.2 eV within a host all had the right sign. Ten widths in GaN were within 11% on average, but their order was unreliable.", "cross_sections": "Missed badly. 30 of 44 got a value. The 16 that release under three times their relaxation energy were off by a median factor of 10, and by up to 10⁵. The other 14 were off by a median factor of about 6,000, and by up to 10¹⁰ or more, nearly all too low, as were all 7 at attractive centres.", "barriers": "Missed. The cross-sections' own had a value for only 11, which missed by 0.02 eV on average, or as much as their size. Of the 16 classical barriers on the curves, 8 were under 0.1 eV, and the rest were 0.12 to 2.3 eV. So a high barrier or a small cross-section here doesn't show that the real capture is slow."}, "known_error": "A random sample, of 69 levels of 25 defects, was repeated in HSE06 in a cell about twice as large, at one k-point. In gaps over 2 eV the levels moved by 0.3% of the gap on average, the relaxation energies by 1.5% of their mean and the barriers by 5% of theirs. In narrower gaps those were 1.3%, 7% and 27%, the last mostly in a few cases. Cross-sections typically moved under twofold, but at worst by over 10⁵ (in Ge). By the later, fuller set of those repeats, about one in nine distances between the minima, and one in seven Huang–Rhys factors, moved by 10% or more. Searching 26 crossings in all coordinates changed their barriers by about 20% of their mean, and lowered 5 by over 0.1 eV. In a small cell, VASP's HSE06 repeated 172 sums of the two relaxation energies to 0.3% of their mean in the wider gaps, and to 0.5% in the narrower. In one more it ended in another electronic state, and was 55% higher. A barrier that rests on an extended curve is rough. Searching 47 defects again, with three times the random moves, found a state that was over 0.1 eV lower at 5 of their 154 stable charges (3%), all in oxides.", "definitions": "Q is the mass-weighted distance along the straight line from the higher charge's minimum (x = 0) to the lower's (x = 1). A charge's relaxation energy is its energy at the other's structure above its own minimum. Its phonon energy is from the cell's curvature along Q about that minimum, and its Huang–Rhys factor counts the phonons in its relaxation. A barrier on the curves is the least classical energy at which the two states meet, with the carrier at its band's edge. Tunnelling or a crossing off the line can make a real activation energy far lower, and a repulsive centre's field adds to it. Marcus's is (released − λ)²/4λ, for the mean relaxation energy λ, where the two are within twofold. A capture is inverted if it releases more than the final charge's relaxation energy. Light's energies are vertical ones, between the level and that band's edge. They're given where they lie in the gap and both charges keep the carrier on the defect, and don't show that it glows. A width is at half height, for a Gaussian. It takes one vibration along the line for all those in the cell, and so is narrower than they would give wherever soft and stiff ones both take part. A cross-section is for direct capture by many phonons alone, into one final structure, and is the coefficient over √(3kT/m), with the density-of-states mass. It leaves out capture through excited or hydrogen-like states, other vibrations, Auger capture and light, so a real one can be far larger. The carrier is taken to be in its band, though many oxides trap holes by themselves. A host's atom between the sites, with an empty site beside it, has sometimes just swung aside by about 1 Å, with its bonds whole. A small v is a vacancy.", "notes_with_values_in_HSE06_unless_they_name_another_method": ["In this host HSE06 traps a hole with no defect, about 0.35 eV from its band's edge. So a defect binds one only by as much as its level is deeper than that.", "Some of these results are doubtful; see the notes after them."], "band_gap_eV": {"HSE06": 5.62, "DD-r²SCAN": 6.33, "HISS": 6.49, "r²SCAN": 4.47}, "level_above_valence_band_eV": {"HSE06": 0.66, "DD-r²SCAN": 0.85, "HISS": 0.82, "r²SCAN": 0.5}, "distance_between_the_minima_u½Å": {"HSE06": 2.84, "DD-r²SCAN": 2.75, "HISS": 2.82, "r²SCAN": 2.76}, "longest_move_of_an_atom_Å": {"HSE06": 0.23, "DD-r²SCAN": 0.22, "HISS": 0.24, "r²SCAN": 0.22}, "part_of_each_relaxation_energy_from_ions_beyond_the_cell_eV": 0.29, "states": [{"charge": 1, "net_spin_μB": 5, "structure_in_HSE06": "One Fe lies 0.37 Å from a 7-fold site of Hf, with 6 O at 1.85 to 2.16 Å.", "relaxation_is_a_rough_one_from_an_extended_curve_in": "r²SCAN", "relaxation_energy_eV": {"HSE06": 0.92, "DD-r²SCAN": 0.89, "HISS": 1.03, "r²SCAN": 0.86}, "phonon_energy_meV": {"HSE06": 31, "DD-r²SCAN": 31, "HISS": 33, "r²SCAN": 30}, "Huang_Rhys_factor": {"HSE06": 24.0, "DD-r²SCAN": 23.0, "HISS": 26.0, "r²SCAN": 22.0}}, {"charge": 0, "net_spin_μB": 6, "structure_in_HSE06": "One Fe lies on a 7-fold site of Hf, with 7 O at 2.04 to 2.55 Å.", "relaxation_energy_eV": {"HSE06": 1.32, "DD-r²SCAN": 1.28, "HISS": 1.45, "r²SCAN": 1.16}, "phonon_energy_meV": {"HSE06": 31, "DD-r²SCAN": 31, "HISS": 33, "r²SCAN": 29}, "Huang_Rhys_factor": {"HSE06": 37.0, "DD-r²SCAN": 35.0, "HISS": 39.0, "r²SCAN": 34.0}}], "electron_capture": {"reaction": "Fe_Hf(+1) + e⁻ → Fe_Hf(0)", "centre": "attractive", "energy_released_eV": {"HSE06": 4.96, "DD-r²SCAN": 5.48, "HISS": 5.68, "r²SCAN": 3.97}, "barrier_on_the_curves_eV": {"DD-r²SCAN": "over 2.5", "HISS": "over 2.5"}, "Marcus's_barrier_eV": {"HSE06": "over 2.5", "DD-r²SCAN": "over 2.5", "HISS": "over 2.5", "r²SCAN": 2.17}, "emitted_light_eV": {"HSE06": 3.64, "DD-r²SCAN": 4.2, "HISS": 4.23, "r²SCAN": 2.81}, "its_width_at_0_K_eV": {"HSE06": 0.6, "DD-r²SCAN": 0.6, "HISS": 0.64, "r²SCAN": 0.56}, "doubts_on_the_cross_section": "In HSE06 the capture releases over three times its relaxation energy, where one vibration gives far too little, and other routes usually take over. An attractive centre often captures much faster through its hydrogen-like states.", "direct_multiphonon_cross_section_at_300_K_cm²": {"HSE06": "under 1e-24", "DD-r²SCAN": "under 1e-24", "HISS": "under 1e-24", "r²SCAN": "under 1e-24"}, "in_HSE06": {"coupling_eV_per_u½Å": 0.013, "coupling_taken_at": "Fe_Hf(0)", "Sommerfeld_factor_at_300_K": 9.2}}, "hole_capture": {"reaction": "Fe_Hf(0) + h⁺ → Fe_Hf(+1)", "centre": "neutral", "energy_released_eV": {"HSE06": 0.66, "DD-r²SCAN": 0.85, "HISS": 0.82, "r²SCAN": 0.5}, "barrier_rests_on_an_extended_curve_in": "r²SCAN", "barrier_on_the_curves_eV": {"HSE06": 0.03, "DD-r²SCAN": 0.0, "HISS": 0.02, "r²SCAN": 0.05}, "Marcus's_barrier_eV": {"HSE06": 0.05, "DD-r²SCAN": 0.01, "HISS": 0.04, "r²SCAN": 0.07}, "absorbed_light_that_frees_the_carrier_eV": {"HSE06": 1.98, "DD-r²SCAN": 2.13, "HISS": 2.27, "r²SCAN": 1.66}, "direct_multiphonon_cross_section_at_300_K_cm²": {"HSE06": 8.3e-16, "DD-r²SCAN": 2.1e-15, "HISS": 1.1e-15, "r²SCAN": 3.4e-16}, "its_range_among_the_hybrids_in_decades": 0.4, "in_HSE06": {"coupling_eV_per_u½Å": 0.008, "coupling_taken_at": "Fe_Hf(+1)", "Sommerfeld_factor_at_300_K": 1.0, "coefficient_at_300_K_cm³_per_s": 6.2e-09, "cross_section_cm²": {"150 K": 1.2e-15, "450 K": 6.9e-16}, "its_activation_energy_near_300_K_eV": -0.01}}, "agreement_between_methods": {"the_level_lies": {"in the gap's lower half": "HSE06, DD-r²SCAN, HISS and r²SCAN"}, "the_lower_barrier_on_the_curves_is": {"the hole's": "HSE06, DD-r²SCAN, HISS and r²SCAN"}, "the_electron's_capture_is": {"inverted": "HSE06, DD-r²SCAN, HISS and r²SCAN"}, "the_hole's_capture_is": {"not inverted": "HSE06, DD-r²SCAN, HISS and r²SCAN"}, "range_of_λ_among_the_hybrids_as_percent_of_its_mean": 13}, "atoms_in_HSE06": {"orbital_that_takes_the_carrier": "By Löwdin's projections at x = 0.5 and one k-point, which can make like atoms differ, it has 20% on Fe1 (mostly d), 17% on O2 (mostly p), 16% on O1 (mostly p), 14% on O3 (mostly p) and 12% on O4 (mostly p), and 2% on the half of the atoms that is furthest from the defect.", "bonds_and_near_distances_that_change_most_Å_from_+1_to_0": ["Zr1–O3 2.570 → 2.307", "O2–Fe1 1.875 → 2.069", "O1–Fe1 1.849 → 2.037", "O4–Fe1 1.929 → 2.077", "Hf1–O4 2.361 → 2.230", "O3–Fe1 1.923 → 2.043"], "columns": "atom | place at x = 0, in Å from the defect's middle | move to x = 1, in Å | moments at x = 0 and 1, in μB | Bader charges likewise", "nearest_atoms": ["Fe1 | 0.00 0.00 0.00 | -0.14 -0.04 -0.07 | 3.60 4.24 | 2.02 1.97", "O1 | 0.23 1.01 1.53 | 0.02 0.04 0.08 | 0.05 0.12 | -1.21 -1.32", "O2 | 1.34 1.03 -0.82 | 0.04 0.06 -0.11 | 0.07 0.17 | -1.20 -1.31", "O3 | -1.44 -0.94 0.86 | -0.19 0.00 0.14 | 0.02 0.10 | -1.25 -1.35", "O4 | 0.63 -1.23 -1.35 | 0.12 -0.09 -0.09 | 0.02 0.10 | -1.27 -1.36", "O5 | 1.09 -1.33 1.14 | -0.09 0.01 -0.05 | 0.13 0.10 | -1.32 -1.35", "Hf1 | 2.36 -2.34 -0.19 | -0.02 0.04 -0.03 | 0.01 0.01 | 2.78 2.78", "Zr1 | -3.26 0.10 2.35 | 0.02 -0.05 -0.03 | 0.00 0.01 | 2.74 2.74", "O7 | 1.41 1.10 4.09 | 0.03 -0.03 0.05 | -0.01 0.00 | -1.38 -1.38"]}, "curves_in_HSE06": {"columns": "x | Q in u½Å | the cell's energy in eV above its own minimum, of Fe_Hf(+1) | of Fe_Hf(0). Brackets mark a point that the curve leaves out, as one charge's electrons are changing their state there or before it, and a dash one that wasn't obtained.", "points": ["-1.37 | -3.88 | 2.634 | 7.162", "-1.05 | -2.98 | 1.431 | 5.148", "-0.73 | -2.08 | 0.634 | 3.487", "-0.41 | -1.17 | 0.182 | 2.198", "0.00 | 0.00 | 0.000 | 1.030", "0.25 | 0.71 | 0.053 | 0.557", "0.50 | 1.42 | 0.196 | 0.239", "0.75 | 2.13 | 0.400 | 0.058", "1.00 | 2.84 | 0.634 | 0.000", "1.39 | 3.93 | (0.879) | 0.131", "1.83 | 5.19 | – | 0.599", "2.27 | 6.43 | – | 1.421", "2.69 | 7.64 | – | 2.645"]}, "host_crystal": {"primitive_cell_Å": ["0.0000 5.0511 0.0000", "-0.0077 0.0000 5.0781", "5.2654 0.0000 -0.0080"], "supercell_matrix": [[-2, 1, -1], [1, -2, -1], [-1, -2, 1]], "nearest_image_Å": 12.5, "means_over_directions_in_r²SCAN": {"optical_permittivity": 4.88, "static_permittivity": 23.6, "mean_longitudinal_optical_phonon_meV": 83}, "masses_of_one_band_and_valley_in_HSE06": {"electron": {"density_of_states": 1.8, "harmonic_mean": 1.8}, "hole": {"density_of_states": 2.5, "harmonic_mean": 1.7}}}, "notes_on_the_results": {"notes_with_values_in_HSE06_unless_they_name_another_method": ["The search for starts, in HSE06 or r²SCAN, met a state well under its own lowest Fe_Hf(+1), at this charge or another, in which the host had rearranged further or another defect had formed. That state wasn't taken as a start.", "In the search for starts Fe_Hf(+1) had another spin within 0.1 eV, so its spin is undecided.", "In r²SCAN the search's lowest Fe_Hf(+1) had a net spin of 3 μB, but that method's values here are at HSE06's spin.", "The search for starts, in HSE06 or r²SCAN, met a state well under its own lowest Fe_Hf(0), at this charge or another, in which the host had rearranged further or another defect had formed. That state wasn't taken as a start.", "In the search for starts Fe_Hf(0) had another spin within 0.1 eV, so its spin is undecided.", "In r²SCAN the search's lowest Fe_Hf(0) had a net spin of 4 μB, but that method's values here are at HSE06's spin.", "At the other charge's structure Fe_Hf(0) has a lower electronic state than the one whose values are given: by 0.51 eV in r²SCAN (net spin 4 μB).", "With no defect, this host traps two holes in HSE06 as an O–O bond, and this level is little deeper than that, if at all. "]}, "run_times": ["HSE06 relaxation and search for lower electronic states in our DFT code, 3 runs (144 atoms): 39 to 44 s each on one H100.", "HSE06 in our DFT code: both charges' relaxations, the points of both curves, and the searches for lower electronic states (144 atoms): 290 s on one H100.", "HSE06 relaxation of the perfect supercell, and band edges in the primitive cell, in our DFT code (144 atoms): 24 s on one H200.", "HSE06 electron–phonon couplings with the band edges in our DFT code (144 atoms): 196 s on one H100.", "DD-r²SCAN in our DFT code: both charges' relaxations, the points of both curves, and the searches for lower electronic states (144 atoms): 418 s on one H100.", "DD-r²SCAN relaxation of the perfect supercell, and band edges in the primitive cell, in our DFT code (144 atoms): 24 s on one H200.", "HISS in our DFT code: both charges' relaxations, the points of both curves, and the searches for lower electronic states (144 atoms): 417 s on one H100.", "HISS relaxation of the perfect supercell, and band edges in the primitive cell, in our DFT code (144 atoms): 34 s on one H200.", "r²SCAN in our DFT code: both charges' relaxations, the points of both curves, and the searches for lower electronic states (144 atoms): 1,413 s on 32 vCPUs (AMD EPYC 9755).", "r²SCAN relaxation of the perfect supercell, and band edges in the primitive cell, in our DFT code (144 atoms): 17 s on 32 vCPUs (AMD EPYC)."]}